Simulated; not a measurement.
{"formula": "Ba3CoRu2O9", "space_group": "P-3m1", "property": "band gap", "method": {"name": "HSE06, without phonons or spin–orbit coupling", "program": "dft", "known_error": "In our tests on 44 magnetic insulators of 3d metals, HSE06 missed the measured gap, mostly an edge of absorption, by 0.7 eV on average, and was usually too wide."}, "notes": ["Whether the gap is direct is judged in the zone of the magnetic cell, which is twice as large as the crystal's primitive cell and folds its bands.", "An atomic sphere holds only a third to three quarters of a 4d or 5d ion's spin.", "The remaining notes are on the crystal's structure and ground state.", "r²SCAN+U can choose the wrong magnetic order, or give one to a crystal that really has none."], "caution": "Some of these results are doubtful; see the notes after them.", "values": {"band_gap_eV": 2.03, "gap_type": "indirect", "least_direct_gap_eV": 2.11, "sizes_of_the_largest_moments_within_atomic_spheres_μB": {"Co": 2.66, "Ru": 1.56, "O": 0.19}}, "structure": {"cell": {"a": 5.693, "c": 6.98}, "sites": [["Ba", "1a", 0, 0, 0], ["Ba", "2d", "1/3", "2/3", 0.3363], ["Co", "1b", 0, 0, 0.5], ["Ru", "2d", "1/3", "2/3", 0.8309], ["O", "3e", 0.5, 0, 0], ["O", "6i", 0.1731, 0.8269, 0.6756]], "relaxed_in": "r²SCAN+U (U = 2.3 eV on Co)", "starting_structure": "a calculated one from the Alexandria database"}, "ground_state": {"method": "r²SCAN+U", "program": "dft", "energy_above_hull_meV_per_atom": 10, "band_gap_eV": 1.15, "magnetic_order": "antiferromagnetic"}, "notes_on_the_results": {"notes": ["HSE06 can hold up moments and open a false gap in a compound of a 4d or 5d metal that is really a metal, as many ruthenates and molybdates are.", "The remaining notes are on the crystal's structure and ground state.", "The crystal lies 10 meV per atom above another structure of this formula, one from the Materials Project in space group P6_3/mmc.", "The ground state leaves out spin–orbit coupling, which is strong on Ru, and can change or remove the moments, and with them the order and any gap."]}, "run_times": {"this_property": ["HSE06 single point with band energies (30 atoms, 30 k-points, bands at 5 k-points, spin-polarised): 5.7 min on 16 vCPUs (Intel Xeon)."]}}